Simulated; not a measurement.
{"formula": "Pb4V2O4(Se2O5)(SeO3)4", "space_group": "Fdd2", "property": "relaxed structure and ground state", "method": {"name": "BEEF-vdW", "program": "VASP 6.6.1", "in_general": "The crystal is relaxed with density functional theory in VASP, a plane-wave PAW code, using BEEF-vdW, a nonlocal van der Waals functional that was trained on molecules, solids and surfaces, with spin. DFT starts from a learned potential's guess (PET-MAD or PET-OMat) where that lies near the starting structure, and from the starting structure too where the guess goes far. A few collinear magnetic orders are tried wherever a moment survives, and the relaxation keeps the starting symmetry unless such an order lowers it. All this is at 0 K, for perfectly ordered crystals, without zero-point energy, spin–orbit coupling or a Hubbard U. VASP gives the energies, forces and stresses, and our own optimiser moves the atoms and the cell, with the stress corrected for the finite cutoff.", "caveats": ["Spin–orbit coupling, which is left out, may narrow this gap. In our tests on 186 insulators with lead, pooled over methods from PBE and r²SCAN to hybrids and G₀W₀, it took 0.3 eV off the gap in the median, and up to 1.4."]}, "structure": {"cell": {"a": 12.513, "b": 26.099, "c": 13.573}, "sites": [["Pb", "16b", 0.0983, 0.2085, 0], ["Pb", "16b", 0.1198, 0.1259, 0.7161], ["V", "16b", 0.1067, 0.1327, 0.2554], ["Se", "16b", 0.0959, 0.0627, 0.9545], ["Se", "16b", 0.1058, 0.4471, 0.7212], ["Se", "16b", 0.122, 0.0246, 0.5138], ["O", "8a", 0, 0, 0.4506], ["O", "16b", 0.0157, 0.4249, 0.5287], ["O", "16b", 0.033, 0.4025, 0.7911], ["O", "16b", 0.0445, 0.2096, 0.5511], ["O", "16b", 0.0456, 0.0584, 0.8369], ["O", "16b", 0.0686, 0.0515, 0.6172], ["O", "16b", 0.0598, 0.1662, 0.1622], ["O", "16b", 0.071, 0.2202, 0.8066], ["O", "16b", 0.0729, 0.1553, 0.3919], ["O", "16b", 0.0799, 0.3311, 0.4645], ["O", "16b", 0.0878, 0.3714, 0.1971]], "relaxed_in": "BEEF-vdW", "starting_structure": "a measured one from the Crystallography Open Database", "before_relaxation": {"space_group": "Fdd2", "cell": {"a": 12.215, "b": 25.029, "c": 13.015}, "sites": [["Pb", "16b", 0.1076, 0.2117, 0], ["Pb", "16b", 0.1216, 0.1295, 0.722], ["V", "16b", 0.1074, 0.1321, 0.2568], ["Se", "16b", 0.0979, 0.0598, 0.9608], ["Se", "16b", 0.1096, 0.4501, 0.7256], ["Se", "16b", 0.118, 0.0287, 0.5089], ["O", "8a", 0, 0, 0.4459], ["O", "16b", 0.0154, 0.427, 0.5333], ["O", "16b", 0.0303, 0.4059, 0.7921], ["O", "16b", 0.0435, 0.2107, 0.5601], ["O", "16b", 0.0477, 0.0562, 0.8403], ["O", "16b", 0.0582, 0.0557, 0.6135], ["O", "16b", 0.0593, 0.1678, 0.1602], ["O", "16b", 0.0693, 0.2258, 0.8046], ["O", "16b", 0.0697, 0.1571, 0.3961], ["O", "16b", 0.0772, 0.3317, 0.4604], ["O", "16b", 0.0874, 0.3697, 0.2046]]}}, "values": {"volume_Å3_per_atom": 16.79, "density_g_per_cm3": 5.22, "formation_energy_eV_per_atom": -1.268, "band_gap_eV": 2.36, "least_direct_gap_eV": 2.36, "magnetic_order": "none"}, "measured": ["Measured at an unlisted temperature: a = 12.215 Å, b = 25.029 Å and c = 13.015 Å (Yeon et al., Inorganic Chemistry, 2011; COD 4327891). The relaxed volume is 11.4% larger. In the measured cell, the relaxed fractional coordinates put every atom within 0.18 Å of its measured place."], "notes_on_the_results": {"notes": ["Relaxed Pb₄V₂O₄(Se₂O₅)(SeO₃)₄: space group Fdd2, 66 atoms in the primitive cell, 16.79 Å³ per atom, 5.22 g/cm³", "Neighbours: Pb1 has 6 O at 2.50 to 2.87 Å [2 more O at 3.16 to 3.20 Å]. Pb2 has 6 O at 2.45 to 2.85 Å [2 more O at 3.18 to 3.27 Å]. V has 5 O (2 at 1.65 to 1.66 and 3 at 1.97 to 2.03 Å, the nearest two 110° apart). Se1, Se2 and Se3 have 3 O at 1.68 to 1.87 Å [SeO₃ trigonal pyramid]. O1 has 2 Se at 1.87 Å (125° apart). O2 has 1 Se at 1.75 Å and 1 V at 1.97 Å (Se–O–V 131°). O3 and O9 have 1 Se at 1.76 to 1.77 Å, 1 V at 1.99 to 2.03 Å (Se–O–V 128 to 130°) and 1 Pb at 2.76 to 2.85 Å. O4 has 1 Se at 1.68 Å and 1 Pb at 2.87 Å (Se–O–Pb 117°). O5, O8 and O11 have 1 Se at 1.69 to 1.74 Å and 2 Pb at 2.52 to 2.82 Å. O6 has 1 Se at 1.71 Å and 1 Pb at 2.45 Å (Se–O–Pb 132°). O7 and O10 have 1 V at 1.65 to 1.66 Å and 1 Pb at 2.50 to 2.51 Å (V–O–Pb 134 to 147°). The shortest Pb–V distance is 3.85 Å.", "DFT ends in this structure both from the starting structure and from a learned potential's guess.", "Formation energy: −1.268 eV per atom, from fcc Pb (space group Fm-3m), bcc V (space group Im-3m), trigonal Se (space group P3_121) and O₂ molecules.", "Magnetism: no moments survive from a start with parallel spins.", "Band gap (BEEF-vdW): 2.36 eV, direct, at Γ. Spin–orbit coupling, which is left out, may narrow this gap. In our tests on 186 insulators with lead, pooled over methods from PBE and r²SCAN to hybrids and G₀W₀, it took 0.3 eV off the gap in the median, and up to 1.4."]}, "run_times": {"this_calculation": ["The learned potential PET-OMat, first guess at the structure, which DFT may not use (66 atoms): 19 s on 4 vCPUs (Intel Xeon).", "VASP, BEEF-vdW single point, 2 runs (66 atoms, 9 k-points, spin-polarised, light settings): 11 to 20 min each on 32 vCPUs (AMD EPYC).", "The learned potential PET-OMat, finite-difference Hessian to precondition DFT's relaxation, 4 runs (66 atoms): 19 to 25 s each on 4 vCPUs, summing to 86 s.", "VASP, BEEF-vdW relaxation, 4 runs (66 atoms): from 22 min (9 k-points, 3 steps) to 73 min (32 k-points, 3 steps) on 32 vCPUs, summing to 3.1 h.", "VASP, BEEF-vdW single point with band energies (66 atoms, 9 k-points, bands at 44 k-points): 85 min on 32 vCPUs (Intel Xeon).", "Together these used 160 vCPU-hours."]}}